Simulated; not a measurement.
{"formula": "SrAl4O7", "space_group": "C2/c", "property": "point defect", "of": {"defect": "La on Sr's site"}, "method": {"name": "r²SCAN supercell at one k-point, searched from several starting structures in PBEsol, corrected for its size, and set against HSE06's band edges", "program": "VASP 6.6.1, with our DFT code for the band edges and the permittivity, and pydefect 0.10.1 for the correction", "known_error": "Twenty donors' levels were 0.15 eV from measured ones on average, but the seven deeper than 0.1 eV were 0.4 off and the worst 1.4; formation energies were 0.5 eV off for Schottky and Frenkel pairs, nearly all in halides, and a like calculation of neutral oxygen vacancies was 0.8 eV off."}, "notes": ["Charges from +1 to −1 were calculated, in a supercell of 96 atoms whose images lie 10.6 Å apart. There, at one mean-value k-point, away from Γ, VASP relaxed eleven defect structures with PBEsol, and then, with r²SCAN, the best at each charge that the defect held. A relaxation stops, often at its first step in the second functional, once it is predicted to gain under 4 meV more in the first or 8 meV in the second, and that gain is counted. One that runs out of steps may have up to 50 meV left. The size correction (after Kumagai and Oba) uses a static permittivity of 5.8 to 9.1 by axis.", "The remaining notes are on the crystal's structure and ground state.", "The gap in r²SCAN is typically 20 to 30% too narrow, by our tests."], "caution": "Some of these results are doubtful; see the notes after them.", "values": {"host_band_gap_eV": 5.55, "stable_charges": [1, 0], "further_charges_may_be_stable": true, "transition_levels": [{"charges": "+1/0", "above_valence_band_eV": null, "below_conduction_band_eV": null}], "formation_energy_with_fermi_level_at_valence_band_top_eV": {"+1": -3.88, "0": null}, "formation_energy_with_fermi_level_in_mid_gap_eV": -1.11, "growth_for_these_energies": {"favours_the_defect": "most", "chemical_potentials_from_elements_at_0_K_eV": {"La": -1.61, "Sr": -1.34}, "in_equilibrium_with": ["the phases into which the crystal would decompose, in its place", "solid SrAl₁₂O₁₉ from the Materials Project", "solid Sr₄Al₁₄O₂₅ from the Materials Project", "solid LaAl₃ from the Materials Project", "solid LaAlO₃ from the Materials Project"]}, "unpaired_electrons": {"+1": 0, "0": 1}}, "structure": {"cell": {"a": 13.059, "b": 9.03, "c": 5.549, "beta": 106.18}, "sites": [["Sr", "4e", 0, 0.1894, 0.25], ["Al", "8f", 0.1215, 0.4402, 0.7654], ["Al", "8f", 0.1685, 0.0867, 0.7942], ["O", "4e", 0, 0.475, 0.25], ["O", "8f", 0.119, 0.0377, 0.045], ["O", "8f", 0.1249, 0.259, 0.6704], ["O", "8f", 0.1903, 0.445, 0.0971]], "relaxed_in": "r²SCAN", "starting_structure": "a measured one from the Crystallography Open Database"}, "ground_state": {"method": "r²SCAN", "program": "our DFT code", "energy_above_hull_meV_per_atom": 13, "magnetic_order": "none"}, "notes_on_the_results": {"notes": ["Aligned by the mean electrostatic potential, HSE06's valence-band top lies 0.84 eV below r²SCAN's, and its conduction-band bottom 0.23 eV above r²SCAN's, whose gap is 4.48 eV with the supercell's settings. Unless it is said below, a deep level stays put while those edges move, so its depth changes by that edge's shift.", "It isn't known whether the defect can turn negative.", "At a charge of +1, it has 7 O at 2.47 to 2.68 Å, where Sr had 7 O at 2.53 to 2.81 Å. At a charge of 0 the defect has the localised electron. 99% of its orbital is on one La. The La's 7 bonds to O, of 2.47 to 2.68 Å, lengthen by between 0.11 and 0.20 Å.", "These energies put the crystal 13 meV per atom above its competing phases of other formulas, which is within the functional's error, so it is taken as level with them, which narrows the chemical potentials' range or fixes them.", "The following capture's numbers are only for information, and aren't settled, since the energy of one of its two charges isn't. At a charge of 0 the defect can capture a hole from the valence-band top, which frees 4.17 eV. The atoms then move, by 2.7 amu^½ Å in mass-weighted distance, and give 1.17 eV to phonons, so the emission peaks at 3.00 eV. Of that relaxation, 0.40 eV is the correction for the cell's size, mostly for the ions' polarisation beyond it. The motion and its forces are only those within the cell. By the forces that set off that motion, the phonons' mean energy is 64 meV, and so the Huang–Rhys factor is 18. That makes the band 0.64 eV wide at half its height in the cold, and 0.70 eV at 300 K. The two states' parabolas cross 1.9 eV up, which is the classical barrier to capture without light. Any error in HSE06's gap passes into these energies.", "Where La has a partly filled d or f shell, its levels are less sure, since r²SCAN misplaces such a shell. At a charge of −1 the extra electrons spread widely from each of the search's usual starting structures that settled in PBEsol, whose conduction band lies too low. So four distorted starting structures were relaxed again at a k-point where that band lies 0.82 eV higher. The lowest structure that kept those electrons localised was relaxed in r²SCAN at the usual k-point, and kept them there too.", "At a charge of 0 the electron settles on La, whose empty 4f levels r²SCAN puts too low, so that charge's energy and levels aren't settled.", "These numbers aren't settled, and are only for information. With the Fermi level at the valence-band top, the formation energy came out at 0.28 eV at a charge of 0. A localised carrier's energy is from an orbital of the distorted cell without it, and moves with its band edge from r²SCAN to HSE06. Counted from the valence-band top, the runs put the level (+1/0) at 4.17 eV.", "With the Fermi level at the valence-band top, the formation energy is 7.68 eV at a charge of −1. By these runs that charge is never stable, and in a larger cell the defect may not keep it.", "O₂ is taken as no richer than at 1000 K and 1 bar, and all else is at 0 K. With the Fermi level less than 3.88 eV above the valence-band top its energy is below zero, so it would form until it had pushed the Fermi level back.", "Only the nearest neighbours are listed, so longer bonds may be left out. HSE06 often makes so wide a gap too narrow, by a few tenths of an eV or, in the widest, by over 2 eV, so levels may lie further from one edge or both than is given, and one just inside the true gap may be missed. The edges' error also passes into the formation energies of charged states, and of those with a shallow or localised carrier."]}, "run_times": {"this_property": ["Our DFT code, r²SCAN single point (24 atoms, 32 k-points): 7 s on 4 vCPUs (AMD EPYC 9R45).", "Our DFT code, HSE06 single point (24 atoms, 24 k-points): 47 s on 16 vCPUs (AMD EPYC).", "Our DFT code, r²SCAN single point with band energies (24 atoms, 60 k-points, bands at 4 k-points): 12 s on 4 vCPUs (AMD EPYC).", "Our DFT code, r²SCAN DFPT Γ-point phonons, permittivity and Born charges with their ground state (24 atoms, 32 k-points, further k-points of its own for the field's response): 2.1 min on 4 vCPUs (Intel Xeon 6975P-C).", "pydefect, finite-size charge corrections, 17 runs: 2 to 4 s each on 4 vCPUs, summing to 41 s.", "Its runs, timed or not, include those on the perfect crystal, and any on an element, but not those behind its hull of competing phases."]}}